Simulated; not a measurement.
{"formula": "K2Ge3Br8", "space_group": "C2/m", "property": "band gap", "method": {"name": "HSE06, without phonons or spin–orbit coupling, but for the values that name the coupling", "program": "dft", "known_error": "In our tests on 31 oxides and halides of Zn, Cd, Ga, In, Ge, Sn or Sb, HSE06's gap was nearly always narrower than the measured one, by 0.55 eV on average."}, "notes": ["HSE06's band edges were sought on its k-mesh, at points where the ground state's bands lie at or near their edges, and where its own levels pointed to a narrower gap. So a place that symmetry doesn't fix is usually taken from those bands, and is only rough.", "Coordinates of k are in the reciprocal axes of the conventional cell."], "structure": {"cell": {"a": 15.672, "b": 8.075, "c": 7.135, "beta": 107.25}, "sites": [["K", "4i", 0.2584, 0, 0.8268], ["Ge", "2a", 0, 0, 0], ["Ge", "4h", 0, 0.2584, 0.5], ["Br", "4i", 0.1134, 0, 0.3893], ["Br", "4i", 0.3923, 0, 0.5584], ["Br", "8j", 0.1039, 0.2436, 0.8935]], "relaxed_in": "r²SCAN+rVV10", "starting_structure": "a calculated one from the Alexandria database"}, "values": {"band_gap_eV": 3.4, "gap_type": "indirect", "valence_top_at": "near k = (0, 0.53, 0)", "conduction_bottom_at": "zone-boundary point k = (1, 0, 0)", "least_direct_gap_eV": 3.57, "least_direct_gap_at": "zone-boundary point k = (1, 0, 0)", "band_gap_with_spin_orbit_eV": 3.37}, "ground_state": {"method": "r²SCAN+rVV10", "program": "dft", "energy_above_hull_meV_per_atom": 41, "band_gap_eV": 2.87, "magnetic_order": "none"}, "notes_on_the_results": {"notes": ["The gap with spin–orbit coupling is HSE06's, less the 0.03 eV that the coupling takes from the gap in r²SCAN on this structure."]}, "run_times": {"this_property": ["HSE06 single point with band energies (13 atoms, 30 k-points, bands at 6 k-points): 36 s on 16 vCPUs (Intel Xeon).", "r²SCAN single point, 2 runs (13 atoms): 19 s (24 k-points) and 45 s (100 k-points) on 4 vCPUs (Intel Xeon).", "r²SCAN single point with band energies, 2 runs (13 atoms, 24 k-points): 7 s (bands at 43 k-points) and 13 s (bands at 78 k-points) on 16 vCPUs (Intel Xeon).", "r²SCAN single point with band energies (13 atoms, 24 k-points, bands at 17 k-points): 29 s on 4 vCPUs (Intel Xeon).", "r²SCAN+SOC single point with band energies (13 atoms, 24 k-points, with a search for the band edges over many further k-points): 26 s on 16 vCPUs (Intel Xeon).", "Together these used 28 vCPU-minutes.", "Of these, the runs added for a study of the band edges with spin–orbit coupling (methods run: r²SCAN, r²SCAN+SOC) used 18 vCPU-minutes.", "A calculation may also rest on runs that weren't added for it."]}}